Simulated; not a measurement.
{"formula": "Ca2MnIr3", "space_group": "R-3m", "property": "orbital make-up of the electronic states", "method": {"name": "r²SCAN, with Löwdin's projections of the states", "program": "our DFT code", "known_error": "In our tests on 61 crystals, our DFT code and VASP agreed within 0.05 eV on a centre and 1 point on a share nine times in ten, but another choice of orbitals often changes a share by 10 to 60% of itself, and typically moves a centre by 0.1 eV, or by 0.3 for an early metal's d and 0.7 for a metal's p."}, "notes": ["Our DFT code projects the states on free atoms' orbitals, made orthogonal by Löwdin's method, and our own script averages over energy, so counts and shares are approximate.", "A shell's centre is the mean energy of the middle 80% of its filled states, over all its element's atoms, and its marks are the means around their 10% and 90% points. Its count includes its share of the bonds, so a formally empty shell has one too.", "Energies are from the Fermi level, and states are counted down to −12 eV. A shell may have gaps between its marks, so its centre is a mean and needn't be a level. Weight in a distant band can pull a mark far out, and the centre too.", "Densities of states are of both spins, and are converged to about 5%, except beside narrow peaks and in dips. Those at the Fermi level are averaged over about 0.1 eV, so beside a steep edge they take in its tail.", "The rest of the states lies in shells that aren't named, such as most elements' outer s, or in no orbital, as between the atoms. Most metals' empty p shells aren't projected on, so their neighbours' counts and shares take in part of that weight.", "The empty d shell of Ca is projected on for the shares, and not for the counts.", "The d shell of Ca is wide enough to take in part of the neighbours' states, so its weight at the Fermi level can be too high.", "These states are calculated without spin–orbit coupling, which would split Ir 5d.", "The remaining notes are on the crystal's structure and ground state.", "r²SCAN can give a metal moments that are too large, or that the real one lacks, and can choose the wrong order."], "caution": "The crystal's structure or ground state is in some doubt; see the notes after the results.", "structure": {"cell": {"a": 5.446, "c": 12.493}, "sites": [["Ca", "6c", 0, 0, 0.3769], ["Mn", "3a", 0, 0, 0], ["Ir", "9d", 0.5, 0, 0.5]], "relaxed_in": "r²SCAN", "starting_structure": "a calculated one from the Alexandria database"}, "values": {"filled_shells": {"Mn 3d": {"electrons_per_atom": 5.6, "centre_eV": -3.0, "lower_mark_eV": -4.5, "upper_mark_eV": -1.1}, "Ir 5d": {"electrons_per_atom": 8.3, "centre_eV": -2.55, "lower_mark_eV": -4.5, "upper_mark_eV": -0.6}}, "states_at_the_fermi_level_per_eV_per_atom": 0.75, "mean_states_per_eV_per_atom_in_ranges_from_the_fermi_level": {"−1.5 to 0 eV": 0.94, "−0.3 to 0 eV": 0.91, "0 to 0.3 eV": 0.58, "0 to 1.5 eV": 0.59}, "shares_at_the_fermi_level_percent": {"Ir 5d": 70, "Mn 3d": 12, "Ca 3d": 7, "the rest": 11}, "states_at_the_fermi_level_per_eV_per_atom_of_its_element": {"Ca 3d": 0.16, "Mn 3d": 0.56, "Ir 5d": 1.04}}, "ground_state": {"method": "r²SCAN", "program": "our DFT code", "energy_above_hull_meV_per_atom": 0, "magnetic_order": "antiferromagnetic"}, "notes_on_the_results": {"notes": ["Within 1.5 eV of the Fermi level the density of states, per eV and atom and averaged over about 0.1 eV, is highest (1.19) at the lower end of that range. Within 1.5 eV of the Fermi level it is lowest (0.53) at +0.25 eV.", "The remaining notes are on the crystal's structure and ground state.", "In its magnetic order, a distortion strains the crystal by up to 0.3%, which is averaged out in the structure that is given."]}, "run_times": {"this_property": ["Our DFT code, r²SCAN single point with density of states, 2 runs (12 atoms, 245 k-points, 1,404-point k-mesh for the density of states, spin-polarised): 66 to 78 s each on 16 vCPUs (AMD EPYC).", "Of these, the runs added for the analysis of the shells (methods run: r²SCAN) used 18 vCPU-minutes.", "Of these, the runs added for the analysis of the Fermi level (methods run: r²SCAN) used 21 vCPU-minutes.", "A calculation may also rest on runs that weren't added for it."]}}